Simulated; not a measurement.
{"formula": "Mg2Cd2Te3Se", "space_group": "C2", "property": "point defect", "of": {"defect": "Te on Se's site"}, "method": {"name": "DD-RSH-CAM supercell at one k-point, with the atoms held where r²SCAN+rVV10 left them after a search in PBEsol, and corrected for its size", "program": "VASP 6.6.1, with our DFT code for the band gap and the permittivities, and pydefect 0.10.1 for the correction"}, "notes": ["Charges from +2 to −2 were calculated, in a supercell of 48 atoms whose images lie 11.9 Å apart. There, at one mean-value k-point, away from Γ, VASP relaxed 16 defect structures with PBEsol, and then, with r²SCAN+rVV10, the best at each charge that the defect held. A relaxation stops, often at its first step in the second functional, once it is predicted to gain under 4 meV more in the first or 8 meV in the second, and that gain is counted. One that runs out of steps may have up to 50 meV left. The size correction (after Kumagai and Oba) uses a static permittivity of 8.5 to 8.6 by axis.", "An electron that might trap itself beside it wasn't sought. Only the nearest neighbours are listed, so longer bonds may be left out.", "The remaining notes are on the crystal's structure and ground state.", "The gap in r²SCAN+rVV10 is typically 20 to 30% too narrow, by our tests.", "With spin–orbit coupling a gap in r²SCAN+rVV10 is usually too narrow, so it needn't be nearer the real one than the gap without."], "caution": "Some of these results are doubtful; see the notes after them.", "values": {"host_band_gap_eV": 2.88, "stable_charges": [2, 0], "further_charges_may_be_stable": true, "transition_levels": [{"charges": "+2/0", "above_valence_band_eV": 0.07, "below_conduction_band_eV": 2.81}]}, "structure": {"cell": {"a": 14.217, "b": 6.359, "c": 6.354, "beta": 116.51}, "sites": [["Mg", "4c", 0.1182, 0, 0.3837], ["Cd", "4c", 0.1219, 0.5252, 0.8632], ["Te", "2a", 0, 0.2572, 0], ["Te", "4c", 0.2498, 0.2652, 0.7406], ["Se", "2b", 0, 0.77, 0.5]], "relaxed_in": "r²SCAN+rVV10", "starting_structure": "a calculated one from the Open Quantum Materials Database"}, "ground_state": {"method": "r²SCAN+rVV10", "program": "our DFT code", "energy_above_hull_meV_per_atom": 42, "magnetic_order": "none"}, "notes_on_the_results": {"notes": ["VASP then ran DD-RSH-CAM on two of the defect's structures and on the perfect cell, with the atoms held. Those are the states that were stable in r²SCAN or might become so, and the hybrid hasn't tested any other charge. The valence-band top is the perfect cell's highest level, moved by r²SCAN's step from its k-point to the true top, and the gap of 2.9 eV is DD-RSH-CAM's by our DFT code. These values leave out spin–orbit coupling, which narrows the ground state's gap by 0.20 eV. DD-RSH-CAM's share of exact exchange falls from 100% at short range to 17% at long range, which is the inverse of the crystal's electronic permittivity, and is half way between at 0.4 Å.", "As the Fermi level rises through the gap, the defect's charge goes from +2 to 0. (+2/0) lies 0.07 eV above the valence-band top and 2.81 eV below the conduction-band bottom. It takes more than one electron at once, and there the charge +1 lies at most 0.07 eV higher (which is what a free hole adds to the charge of 0), so the size of any negative U isn't known. No negative state was found to be stable in the gap.", "Counting from the valence-band top, the study from r²SCAN+rVV10's energies, in HSE06's gap of 2.3 eV, has no level in the gap.", "At a charge of 0, it has 2 Mg at 2.75 Å and 2 Cd at 2.81 Å, where Se had 2 Mg at 2.57 Å and 2 Cd at 2.68 Å. At a charge of +2, it has 2 Mg at 2.80 to 2.87 Å, 1 Te at 2.88 Å and 1 Cd at 2.92 Å, where Se had 2 Mg at 2.57 Å and 2 Cd at 2.68 Å (of which 1 Cd is now 4.19 Å away), and lies 0.8 Å off the site, and one Te atom has moved 0.8 Å towards the defect's site.", "That near the valence-band top, and at so high a charge, (+2/0) may not lie in the gap at all, given the error of the correction for the cell's size."], "on_the_method": {"known_error": "This sort of defect wasn't checked systematically, but donors' levels deeper than 0.1 eV were 0.4 eV from measured ones on average, and anion vacancies' 0.2 eV."}}, "run_times": {"this_property": ["Our DFT code, r²SCAN DFPT permittivity and Born charges with their ground state (8 atoms, 60 k-points, 7×7×7 k-mesh for the density and further k-points of its own for the field's response): 2.3 min on 16 vCPUs (AMD EPYC).", "Our DFT code, RPA@r²SCAN dielectric matrix at one q-point with its ground state (8 atoms, 4 k-points, 1,072 empty bands, 150 eV screening cutoff): 30 s on 16 vCPUs (AMD EPYC).", "Our DFT code, DD-RSH-CAM single point (8 atoms, 32 k-points): 69 s on 16 vCPUs (AMD EPYC).", "Our DFT code, r²SCAN single point, 2 runs (8 atoms): 16 s (32 k-points) and 25 s (147 k-points) on 4 vCPUs (Intel Xeon).", "Our DFT code, r²SCAN single point with band energies, 2 runs (8 atoms, 32 k-points): 8 s (bands at 5 k-points) and 28 s (bands at 85 k-points) on 4 vCPUs (Intel Xeon 6975P-C).", "Our DFT code, HSE06 single point (8 atoms, 32 k-points): 58 s on 16 vCPUs (AMD EPYC).", "Our DFT code, r²SCAN single point with band energies (8 atoms, 75 k-points, bands at 4 k-points): 17 s on 4 vCPUs (AMD EPYC).", "Our DFT code, r²SCAN DFPT Γ-point phonons, permittivity and Born charges with their ground state (8 atoms, 60 k-points, 6×6×6 k-mesh for the density and further k-points of its own for the field's response): 1.8 min on 16 vCPUs (AMD EPYC).", "pydefect, finite-size charge corrections, 16 runs: 2 to 3 s each on 4 vCPUs (AMD EPYC), summing to 46 s.", "Its runs, timed or not, include those on the perfect crystal, and the semilocal search for the defect's structures."]}}